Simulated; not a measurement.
{"formula": "La2Rh4ZnGe3", "space_group": "P-4m2", "property": "orbital make-up of the electronic states", "method": {"name": "r²SCAN, with Löwdin's projections of the states", "program": "our DFT code", "known_error": "In our tests on 61 crystals, our DFT code and VASP agreed within 0.05 eV on a centre and 1 point on a share nine times in ten, but another choice of orbitals often changes a share by 10 to 60% of itself, and typically moves a centre by 0.1 eV, or by 0.3 for an early metal's d and 0.7 for a metal's p."}, "notes": ["Our DFT code projects the states on free atoms' orbitals, made orthogonal by Löwdin's method, and our own script averages over energy, so counts and shares are approximate.", "A shell's centre is the mean energy of the middle 80% of its filled states, over all its element's atoms, and its marks are the means around their 10% and 90% points. Its count includes its share of the bonds, so a formally empty shell has one too.", "In our tests against measurement (in arXiv:1505.05245 and arXiv:2007.11150), r²SCAN put the d states of Zn and Cd 1.6 to 3.2 eV too high.", "Energies are from the Fermi level, and states are counted down to −12 eV, or −17 for La 5d, Zn 3d, Ge 4s and Ge 4p. A shell may have gaps between its marks, so its centre is a mean and needn't be a level. Weight in a distant band can pull a mark far out, and the centre too.", "Densities of states are of both spins, and are converged to about 5%, except beside narrow peaks and in dips. Those at the Fermi level are averaged over about 0.1 eV, so beside a steep edge they take in its tail.", "The rest of the states lies in shells that aren't named, such as most elements' outer s, or in no orbital, as between the atoms. Most metals' empty p shells aren't projected on, so their neighbours' counts and shares take in part of that weight.", "The d shell of La is wide enough to take in part of the neighbours' states, so its weight in the filled states and at the Fermi level can be too high.", "The f shell of La is empty in the free atom, so its count is mixed in from other states, and its weight in the filled states and at the Fermi level depends much on the projection."], "structure": {"cell": {"a": 4.256, "c": 10.223}, "sites": [["La", "2g", 0, 0.5, 0.2542], ["Rh", "1a", 0, 0, 0], ["Rh", "1b", 0.5, 0.5, 0], ["Rh", "2g", 0, 0.5, 0.6314], ["Zn", "1c", 0.5, 0.5, 0.5], ["Ge", "1d", 0, 0, 0.5], ["Ge", "2g", 0, 0.5, 0.8734]], "relaxed_in": "r²SCAN", "starting_structure": "a calculated one from the Alexandria database"}, "values": {"filled_shells": {"La 5d": {"electrons_per_atom": 2.1, "centre_eV": -2.73, "lower_mark_eV": -7.5, "upper_mark_eV": -0.3}, "La 4f": {"electrons_per_atom": 0.2, "centre_eV": -1.95, "lower_mark_eV": -4.9, "upper_mark_eV": -0.2}, "Rh 4d": {"electrons_per_atom": 8.4, "centre_eV": -2.72, "lower_mark_eV": -4.6, "upper_mark_eV": -1.3}, "Zn 3d": {"electrons_per_atom": 9.9, "centre_eV": -7.41, "lower_mark_eV": -7.5, "upper_mark_eV": -7.1}, "Ge 4s": {"electrons_per_atom": 1.4, "centre_eV": -9.23, "lower_mark_eV": -9.9, "upper_mark_eV": -4.8}, "Ge 4p": {"electrons_per_atom": 2.8, "centre_eV": -3.43, "lower_mark_eV": -5.3, "upper_mark_eV": -0.7}}, "states_at_the_fermi_level_per_eV_per_atom": 0.65, "mean_states_per_eV_per_atom_in_ranges_from_the_fermi_level": {"−1.5 to 0 eV": 0.51, "−0.3 to 0 eV": 0.53, "0 to 0.3 eV": 0.66, "0 to 1.5 eV": 0.56}, "shares_at_the_fermi_level_percent": {"Rh 4d": 33, "La 5d": 27, "Ge 4p": 26, "La 4f": 3, "Ge 4s": 2, "the rest": 9}, "states_at_the_fermi_level_per_eV_per_atom_of_its_element": {"La 5d": 0.88, "La 4f": 0.11, "Rh 4d": 0.53, "Zn 3d": 0.018, "Ge 4s": 0.042, "Ge 4p": 0.56}}, "ground_state": {"method": "r²SCAN", "program": "our DFT code", "energy_above_hull_meV_per_atom": 1, "magnetic_order": "none"}, "notes_on_the_results": {"notes": ["Within 1.5 eV of the Fermi level the density of states, per eV and atom and averaged over about 0.1 eV, is highest (0.76) at +0.80 eV. Within 1.5 eV of the Fermi level it is lowest (0.35) at +1.35 eV."]}, "run_times": {"this_property": ["Our DFT code, r²SCAN single point with density of states (10 atoms, 256 k-points, 1,792-point k-mesh for the density of states): 28 s on 16 vCPUs (AMD EPYC)."]}}